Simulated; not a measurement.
{"formula": "Mg2SeS", "space_group": "P3m1", "property": "point defect", "of": {"defect": "F on Se's site"}, "method": {"name": "DD-RSH-CAM supercell at one k-point, with the atoms held where r²SCAN left them after a search in PBEsol, and corrected for its size", "program": "VASP 6.6.1, with our DFT code for the band gap and the permittivities, and pydefect 0.10.1 for the correction", "known_error": "Seventeen donors' levels were 0.19 eV from measured ones on average, but the six deeper than 0.1 eV were 0.4 off and the worst 1.7."}, "notes": ["Charges from +1 to −1 were calculated, in a supercell of 48 atoms whose images lie 10.6 Å apart. There, at one mean-value k-point, away from Γ, VASP relaxed eleven defect structures with PBEsol, and then, with r²SCAN, the best at each charge that the defect held. A relaxation stops, often at its first step in the second functional, once it is predicted to gain under 4 meV more in the first or 8 meV in the second, and that gain is counted. One that runs out of steps may have up to 50 meV left. The size correction (after Kumagai and Oba) uses a static permittivity of 6.4 to 7.0 by axis.", "Only the nearest neighbours are listed, so longer bonds may be left out.", "The remaining notes are on the crystal's structure and ground state.", "The gap in r²SCAN is typically 20 to 30% too narrow, by our tests."], "caution": "Some of these results are doubtful; see the notes after them.", "structure": {"cell": {"a": 4.123, "c": 6.64}, "sites": [["Mg", "1a", 0, 0, 0], ["Mg", "1b", "1/3", "2/3", 0.4769], ["Se", "1a", 0, 0, 0.6111], ["S", "1b", "1/3", "2/3", 0.1073]], "relaxed_in": "r²SCAN", "starting_structure": "a calculated one from the Open Quantum Materials Database"}, "values": {"host_band_gap_eV": 4.83, "stable_charges": null, "transition_levels": [{"charges": "+1/-1", "above_valence_band_eV": null, "below_conduction_band_eV": null}]}, "ground_state": {"method": "r²SCAN", "program": "our DFT code", "energy_above_hull_meV_per_atom": 21, "magnetic_order": "none"}, "notes_on_the_results": {"notes": ["VASP then ran DD-RSH-CAM on two of the defect's structures and on the perfect cell, with the atoms held. Those are the states that were stable in r²SCAN or might become so, and the hybrid hasn't tested any other charge. The valence-band top is the perfect cell's highest level, moved by r²SCAN's step from its k-point to the true top, and the gap of 4.8 eV is DD-RSH-CAM's by our DFT code. DD-RSH-CAM's share of exact exchange falls from 100% at short range to 25% at long range, which is the inverse of the crystal's electronic permittivity, and is half way between at 0.4 Å.", "As the Fermi level rises through the gap, the defect's charge seems to go from +1 to −1. (+1/−1) isn't settled: at a charge of 0, the search for a trapped electron found only one that has at most a quarter of its orbital on any one atom, and whose depth this method can't give. Such a carrier can still be a small polaron that one atom shares with its neighbours. By r²SCAN or r²SCAN+rVV10, with the self-interaction taken out, most that we examined had over two thirds of their orbital on seven atoms. Whatever that state's energy, the charges +1 and −1 cross 4.09 eV above the valence-band top and 0.74 eV below the conduction-band bottom, so the donor level is at least that deep. The charge of −1 may not be stable at all, since the state at a charge of 0 may lie lower.", "Counting from the valence-band top, the study from r²SCAN's energies, in HSE06's gap of 3.9 eV, has (+1/−1) unsettled at 3.43 eV.", "At a charge of +1, it has 3 Mg at 2.11 Å, where Se had 4 Mg at 2.54 to 2.58 Å (of which 1 Mg is now 4.41 Å away), and lies 0.7 Å off the site, and one Mg atom has moved 1.1 Å away from the defect's site. At a charge of −1, it has 3 Mg at 1.95 to 2.17 Å, where Se had 4 Mg at 2.54 to 2.58 Å (of which 1 Mg is now 3.41 Å away), and lies 1.2 Å off the site."]}, "run_times": {"this_property": ["Our DFT code, r²SCAN DFPT permittivity and Born charges with their ground state (4 atoms, 144 k-points, further k-points of its own for the field's response): 18 s on 4 vCPUs (AMD EPYC).", "Our DFT code, RPA@r²SCAN dielectric matrix at one q-point with its ground state (4 atoms, 9 k-points, 877 empty bands, 150 eV screening cutoff): 21 s on 4 vCPUs (Intel Xeon).", "Our DFT code, DD-RSH-CAM single point (4 atoms, 75 k-points): 10 s on 16 vCPUs (AMD EPYC).", "Our DFT code, DD-RSH-CAM's screened stand-in single point with band energies (4 atoms, 75 k-points, bands at 1 k-point): 17 s on 16 vCPUs (AMD EPYC).", "Our DFT code, r²SCAN single point (4 atoms, 144 k-points): 3 s on 4 vCPUs (AMD EPYC).", "Our DFT code, HSE06 single point with band energies (4 atoms, 75 k-points, bands at 1 k-point): 10 s on 16 vCPUs (AMD EPYC).", "Our DFT code, r²SCAN single point with band energies (4 atoms, 240 k-points, bands at 4 k-points): 6 s on 4 vCPUs (AMD EPYC).", "Our DFT code, r²SCAN DFPT Γ-point phonons, permittivity and Born charges with their ground state (4 atoms, 144 k-points, further k-points of its own for the field's response): 18 s on 4 vCPUs (AMD EPYC).", "pydefect, finite-size charge corrections, 15 runs: 2 to 3 s each on 4 vCPUs (AMD EPYC), summing to 34 s.", "Its runs, timed or not, include those on the perfect crystal, and the semilocal search for the defect's structures."]}}